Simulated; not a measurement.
{"formula": "KMn5Br12", "space_group": "C2/m", "property": "relaxed structure and formation energy", "method": {"name": "r²SCAN+U+rVV10 (U = 1.7 eV on Mn)", "program": "dft", "known_error": "On oxides and halides with a U in our tests, it missed measured formation enthalpies by 0.03 eV per atom and volumes by 2% on average. Its competing phases and elements may have used any of our builds. Put on one zero, their energies agreed within 0.13 meV per atom in nine of ten, but about one magnetic run in fifty ended in another state."}, "notes": ["A learned potential took the relaxation's first steps, and DFT finished it. No distortion of lower symmetry was looked for, except any that an order of spins or orbitals brings, so the crystal may be unstable against one.", "The hull is built from a list of measured and predicted phases of these elements, in the same method. Most of those were relaxed by a learned potential and then loosely by DFT, which in a few left the potential's cell as it was.", "The energies of the metals with a U, and of O₂, F₂ and Cl₂, each have a shift that is fitted to measured formation enthalpies.", "The states at the Fermi level are averaged over about 0.1 eV.", "A label such as Mn1 counts that element's sites, in the structure's order.", "The formation energy is relative to bcc K, Mn's fitted energy and solid Br₂.", "Our list of phases has no other structure of this formula, so none was compared.", "r²SCAN+U+rVV10 can choose the wrong magnetic order, or give one to a crystal that really has none."], "caution": "Some of these results are doubtful; see the notes after them.", "values": {"formation_energy_eV_per_atom": -1.229, "energy_above_hull_meV_per_atom": 49, "band_gap_eV": 0.0, "states_at_fermi_level_per_eV_per_atom": 0.29, "unenhanced_sommerfeld_coefficient_mJ_per_K2_per_mol_of_atoms": 0.68, "density_g_per_cm3": 4.17, "volume_Å3_per_atom": 28.15, "magnetic_order": "ferromagnetic", "kind_of_order_is_decided_in_this_method": false, "net_moment_μB_per_formula_unit": 24.0, "dimensions_of_bonding": 2, "is_polar": false, "nearest_neighbours_Å": {"Mn–Br": 2.64, "K–Br": 3.12}, "neighbours": {"K": "6 Br at 3.12 Å [KBr₆ octahedron, angles 84 to 96°]", "Mn1 and Mn3": "6 Br at 2.71 to 2.73 Å [MnBr₆ octahedron, angles 86 to 93°]", "Mn2": "6 Br at 2.64 Å [MnBr₆ octahedron, angles 83 to 105°]", "Br1 and Br3": "3 Mn at 2.71 to 2.73 Å", "Br2 and Br4": "2 Mn at 2.64 Å (97° apart) and 1 K at 3.12 Å"}, "shortest_distances_of_other_pairs_Å": {"Mn–Mn": 3.92, "K–Mn": 3.94}, "lowest_mixture_of_other_formulas": [{"formula": "MnBr2", "space_group": "P-3m1", "share_of_atoms": 0.75, "formation_energy_eV_per_atom": -1.259, "structure_is_from": "the Materials Project"}, {"formula": "KMnBr3", "space_group": "Pnma", "share_of_atoms": 0.139, "formation_energy_eV_per_atom": -1.572, "structure_is_from": "the Materials Project"}, {"formula": "KBr3", "space_group": "Pnma", "share_of_atoms": 0.111, "formation_energy_eV_per_atom": -1.036, "structure_is_by_analogy": true}], "energy_above_that_mixture_meV_per_atom": 49}, "structure": {"cell": {"a": 6.825, "b": 11.814, "c": 12.773, "beta": 100.31}, "sites": [["K", "2a", 0, 0, 0], ["Mn", "2d", 0, 0.5, 0.5], ["Mn", "4g", 0, 0.3333, 0], ["Mn", "4h", 0, 0.166, 0.5], ["Br", "4i", 0.1256, 0, 0.3799], ["Br", "4i", 0.3508, 0, 0.873], ["Br", "8j", 0.1279, 0.3337, 0.3831], ["Br", "8j", 0.2388, 0.1967, 0.1272]], "relaxed_in": "r²SCAN+U+rVV10 (U = 1.7 eV on Mn)", "before_relaxation": {"source": "a calculated one from the Alexandria database", "space_group": "C2/m", "cell": {"a": 6.869, "b": 11.916, "c": 14.018, "beta": 90.65}, "sites": [["K", "2a", 0, 0, 0], ["Mn", "2d", 0, 0.5, 0.5], ["Mn", "4g", 0, 0.3334, 0], ["Mn", "4h", 0, 0.1666, 0.5], ["Br", "4i", 0.1629, 0, 0.3946], ["Br", "4i", 0.3992, 0, 0.8869], ["Br", "8j", 0.1651, 0.333, 0.3952], ["Br", "8j", 0.2033, 0.2006, 0.1129]]}}, "notes_on_the_results": {"notes": ["Through their 6 Br, Mn1 and Mn3 each share edges with 6 Mn. Through its 6 Br, Mn2 shares edges with 3 Mn. That count leaves out K.", "The strongest bonds, judged by their lengths, form layers, and the shortest contact between those is Br–Br at 3.84 Å.", "The magnetic order is undecided, since the lowest states are too close to rank with confidence.", "Occupations of the d shells' natural orbitals, out of 1 for each spin, with U = 1.7 eV on Mn: Mn1, majority 1.00 × 5 and minority 0.10 × 2, 0.02 × 3; Mn2, majority 1.00 × 3, 0.95, 0.94 and minority 0.13 × 2, 0.03 × 3; Mn3, majority 1.00 × 5 and minority 0.10 × 2, 0.02 × 3.", "The electrons with a U may settle in several states, and this is the lowest that a search found in this cell.", "Its Fermi level lies about 0.1 eV below a gap of about 3.3 eV, with 1 hole between them for every 18 atoms.", "The crystal comes out as a metal with its U, which suits insulators: a U favours moments, and an order of charges or orbitals that would open a gap can be missed."]}, "run_times": {"relaxation_and_ground_state": ["The learned potential PET-OMat, first guess at the structure, which DFT may not use (18 atoms): 10 s on 4 vCPUs (Intel Xeon).", "r²SCAN+U+rVV10 single point, 43 runs (spin-polarised): from 8 s (18 atoms, 16 k-points) to 39 s (72 atoms, 12 k-points, light settings) on 16 vCPUs, summing to 13 min.", "r²SCAN+U+rVV10 single point, 2 runs (18 atoms, 12 k-points, spin-polarised, light settings): 12 s each on 4 vCPUs (AMD EPYC).", "r²SCAN+U+rVV10 search for the lowest filling of the orbitals, 2 runs (18 atoms, 9 k-points, spin-polarised, light settings): 28 s to 2.6 min each on 4 vCPUs (AMD EPYC).", "r²SCAN+U+rVV10 relaxation, 7 runs (spin-polarised): from 45 s (18 atoms, 192 k-points, 2 steps) to 2.3 min (36 atoms, 54 k-points, 7 steps) on 16 vCPUs, summing to 10 min.", "r²SCAN+U+rVV10 single point with band energies, 2 runs (18 atoms, 192 k-points, spin-polarised): 43 s (bands at 56 k-points) and 92 s (bands at 145 k-points) on 16 vCPUs.", "Together these used 7.0 vCPU-hours."]}}